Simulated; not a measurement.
{"formula": "MoSi2", "space_group": "P6_222", "property": "relaxed structure and formation energy", "method": {"name": "r²SCAN", "program": "dft", "known_error": "On alloys and other crystals with few anions or none in our tests, it missed measured formation enthalpies by 0.05 eV per atom and volumes by 1.5% on average."}, "notes": ["A learned potential took the relaxation's first steps, and DFT finished it. No distortion of lower symmetry was looked for, except any that an order of spins or orbitals brings, so the crystal may be unstable against one.", "The hull is built from a list of measured and predicted phases of these elements, in the same method. Most of those were relaxed by a learned potential and then loosely by DFT, which in a few left the potential's cell as it was.", "In our tests the cohesive energies of 22 transition metals missed by 0.4 eV per atom on average, and a compound carries its elements' errors in proportion.", "The formation energy is relative to bcc Mo and diamond Si.", "A real form can lie above another if it is made at high pressure or temperature. DFT can also misrank two forms, as r²SCAN puts rutile above anatase, and hcp Co above bcc.", "In an intermetallic compound, boride, carbide or silicide of a transition metal, the gap in r²SCAN can be too wide as well as too narrow."], "caution": "Some of these results are doubtful; see the notes after them.", "values": {"formation_energy_eV_per_atom": -0.441, "energy_above_hull_meV_per_atom": 30, "cohesive_energy_eV_per_atom": 5.43, "band_gap_eV": 0.16, "gap_is_direct": false, "least_direct_gap_eV": 0.69, "density_g_per_cm3": 6.33, "volume_Å3_per_atom": 13.3, "magnetic_order": "none", "dimensions_of_bonding": 3, "is_polar": false, "nearest_neighbours_Å": {"Si–Si": 2.55, "Mo–Si": 2.57}, "neighbours": {"Mo": "10 Si (4 at 2.57, 4 at 2.64 and 2 at 2.67 Å) and 4 Mo at 3.17 Å", "Si": "5 Si (2 at 2.55, 1 at 2.60 and 2 at 2.67 Å) and 5 Mo (2 at 2.57, 2 at 2.64 and 1 at 2.67 Å)"}, "lowest_mixture_of_other_formulas": [{"formula": "Mo3Si4", "space_group": "I4/mmm", "share_of_atoms": 0.778, "formation_energy_eV_per_atom": -0.414, "structure_is_from": "Alexandria"}, {"formula": "Si", "share_of_atoms": 0.222}], "energy_above_that_mixture_meV_per_atom": -119}, "measured": ["Measured: density 6.32 g/cm³ (β, CrSi2 type).", "Measured: density 6.29 g/cm³ (C40, hexagonal, X-ray).", "Measured on MoSi2 (I4/mmm): formation enthalpy -132 kJ/mol (298 K, Knudsen effusion).", "Measured on MoSi2 (tetragonal, I4/mmm): formation enthalpy -131.9 kJ/mol.", "Measured on MoSi2 (I4/mmm): formation enthalpy -31.48 kcal/mol (298 K).", "Measured on Si2Mo (I4/mmm): volume 13.42 Å³/atom (diffraction)."], "structure": {"cell": {"a": 4.584, "c": 6.577}, "sites": [["Mo", "3c", 0.5, 0, 0], ["Si", "6i", 0.1639, 0.3278, 0]], "relaxed_in": "r²SCAN", "before_relaxation": {"source": "a calculated one from the Materials Project", "space_group": "P6_222", "cell": {"a": 4.585, "c": 6.58}, "sites": [["Mo", "3c", 0.5, 0, 0], ["Si", "6i", 0.1639, 0.3278, 0]]}}, "notes_on_the_results": {"notes": ["With a gap as narrow as this crystal's, r²SCAN can put the wrong valley lowest, as it does in Ge.", "The crystal lies 30 meV per atom above another structure of this formula, a measured one (COD 1010282) in space group I4/mmm. That structure has a formation energy of −0.471 eV per atom and 13.4 Å³ per atom, and is listed with 3 atoms in its primitive cell. On its own mesh of k-points, that structure's gap is zero in r²SCAN.", "The relaxed crystal is itself among the listed phases, one from the Materials Project, and the Materials Project or the COD lists a sample in its space group.", "No moments survive from a start with parallel spins.", "The band gap is indirect, from L to M. The least direct gap lies at L."]}, "run_times": {"relaxation_and_ground_state": ["r²SCAN single point, 2 runs (9 atoms): 8 s (384 k-points) and 11 s (100 k-points, spin-polarised) on 4 vCPUs (Intel Xeon).", "r²SCAN relaxation (9 atoms, 245 k-points, 5 steps): 33 s on 4 vCPUs (Intel Xeon).", "r²SCAN single point with band energies, 2 runs (9 atoms, 245 k-points): 6 s (bands at 11 k-points) and 18 s (bands at 95 k-points) on 4 vCPUs (AMD EPYC).", "Together these used 5.1 vCPU-minutes."]}}